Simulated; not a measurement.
{"formula": "SrYBS4", "space_group": "P2_1/m", "property": "vacancy", "of": {"defect": "B vacancy", "charge": 0}, "method": {"name": "r²SCAN supercell, relaxed in a fixed cell", "program": "dft", "known_error": "In 25 pure metals the vacancy's energy was 0.3 eV from the measured one on average and up to 1.1 eV off, and five vacancies other than O's in compounds with a gap were 0.2 to 1.1 eV too low; no alloy or metallic compound was checked, and of magnetic compounds only two oxides, whose O vacancies were 0.3 and 0.9 eV too high."}, "notes": ["It is in a supercell of 84 atoms that repeats every 12.6 Å.", "In the compound the chemical potential of B is at most its element's, and wherever it is lower, the vacancy costs less by as much.", "This functional tends to spread holes that may really be localised, with a distortion and a deep level, and no starting structure was made to localise a single one.", "Only the neutral defect was calculated, though in a crystal with a gap a charged one may cost less.", "The remaining notes are on the crystal's structure and ground state.", "The gap in r²SCAN is typically 20 to 30% too narrow, by our tests."], "caution": "Some of these results are doubtful; see the notes after them.", "values": {"formation_energy_with_its_atom_put_in_its_element_eV": 3.16, "the_same_with_no_atom_moved_eV": 4.41, "element_as": "α-rhombohedral B (space group R-3m)", "change_of_net_moment_muB": null}, "structure": {"cell": {"a": 6.156, "b": 6.296, "c": 7.953, "beta": 107.51}, "sites": [["Sr", "2e", 0.2202, 0.25, 0.429], ["Y", "2e", 0.2707, 0.25, 0.947], ["B", "2e", 0.717, 0.25, 0.8107], ["S", "2e", 0.8935, 0.25, 0.0597], ["S", "2e", 0.906, 0.25, 0.651], ["S", "4f", 0.4839, 0.509, 0.2355]], "relaxed_in": "r²SCAN", "starting_structure": "a calculated one from the Alexandria database"}, "ground_state": {"method": "r²SCAN", "program": "dft", "energy_above_hull_meV_per_atom": 35, "magnetic_order": "none"}, "notes_on_the_results": {"notes": ["Another defect let the crystal relax to a form that is 3 meV per atom lower, so the crystal is unstable at 0 K, and these numbers are for the undistorted form.", "Relaxing moves the nearest atoms: 4 S by between 0.21 Å inwards and 0.36 Å outwards. The distances that shorten by 0.4 Å or more, to under 3.6 Å, are 2 S–Y from 3.30 to 2.89 Å and 1 S–S from 3.03 to 2.11 Å.", "It has no moment in this cell, where both spins share an odd number of electrons equally, though a lone vacancy would have at least one unpaired. A state with another net moment lies within 0.04 eV of this one, so its moment is unsure. The crystal's gap in r²SCAN is 2.10 eV, and the vacancy leaves 1.0 holes in the valence band or near it. Electrons or holes crowd the band of so small a cell, and an estimate of that, 0.19 eV, has been taken off the energy. Even so, the vacancy's energy can lie 0.5 eV from a lone one's.", "One Y lies 9.1 Å away, about as far as the supercell reaches, yet its bond to one B, which is 6.2 Å from the defect, goes from 3.24 to 3.12 Å. So the distortion may be that of the defect and its copies together, and a lone one's may differ. A learned potential (PET-OMat) gave DFT its first guess. It finds the crystal itself ready to distort, which may be its own error, so it didn't look for other minima, and one may be lower. From the undistorted crystal, DFT reached the same energy. Seven further starting structures for DFT had a new bond between two of the vacancy's anions, or one anion moved into the empty site. Those gave no clearly lower form. Also relaxed: the same site from a starting structure with bonded anions, 0.01 eV higher (its largest move is S's 0.69 Å and its shortest new contact is S–S at 2.10 Å); the same site from a starting structure with an anion in the empty site, 0.04 eV higher, but 0.15 eV lower without our estimates for crowded bands (its largest move is S's 0.66 Å and its shortest new contact is S–S at 2.10 Å); the same site from a starting structure with an anion in the empty site, 0.11 eV higher, but 0.08 eV lower without our estimates for crowded bands (its largest move is S's 0.63 Å and its shortest new contact is S–S at 2.10 Å); the same site from a starting structure with bonded anions, 0.39 eV higher; the same site from a starting structure with an anion in the empty site, 0.60 eV higher; the same site from a starting structure with bonded anions, 0.88 eV higher."]}, "run_times": {"this_property": ["The learned potential PET-OMat, relaxations of a supercell with a vacancy (83 atoms, 1 defect position): 54 s on 16 vCPUs (AMD EPYC).", "r²SCAN relaxation in a fixed cell, 15 runs (4 k-points): from 23 s (83 atoms, 5 steps) to 1.8 min (83 atoms, spin-polarised, 9 steps) on 16 vCPUs (AMD EPYC), summing to 12 min.", "r²SCAN single point, 23 runs (83 atoms): from 19 s (4 k-points, spin-polarised) to 99 s (16 k-points, spin-polarised) on 16 vCPUs, summing to 16 min.", "r²SCAN single point, 2 runs (14 atoms): 9 s (24 k-points) and 15 s (96 k-points) on 4 vCPUs (AMD EPYC).", "r²SCAN single point (83 atoms, 4 k-points, spin-polarised): 6.9 min on 4 vCPUs (Intel Xeon).", "Together these used 8.0 vCPU-hours.", "Its runs, timed or not, include those on the perfect crystal, but not any shared ones behind its element's energy."]}}